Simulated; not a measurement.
{"formula": "HfAu2", "space_group": "I4/mmm", "property": "relaxed structure and ground state", "method": {"name": "RPBE", "program": "dft", "in_general": "The crystal is relaxed with density functional theory in a plane-wave PAW code, using RPBE, a GGA functional, with spin. DFT starts from a learned potential's guess (PET-MAD or PET-OMat) where that lies near the starting structure, and from the starting structure too where the guess goes far. A few collinear magnetic orders are tried wherever a moment survives, and the relaxation keeps the starting symmetry unless such an order lowers it. All this is at 0 K, for perfectly ordered crystals, without zero-point energy, spin–orbit coupling, a Hubbard U or long-range dispersion forces."}, "structure": {"cell": {"a": 3.607, "c": 8.852}, "sites": [["Hf", "2a", 0, 0, 0], ["Au", "4e", 0, 0, 0.3331]], "relaxed_in": "RPBE", "starting_structure": "a calculated one from the Materials Project", "before_relaxation": {"space_group": "I4/mmm", "cell": {"a": 3.546, "c": 8.713}, "sites": [["Hf", "2a", 0, 0, 0], ["Au", "4e", 0, 0, 0.3326]]}}, "values": {"volume_Å3_per_atom": 19.19, "density_g_per_cm3": 16.51, "formation_energy_eV_per_atom": -0.543, "band_gap_eV": 0.0, "magnetic_order": "none"}, "notes_on_the_results": {"notes": ["Relaxed HfAu₂: space group I4/mmm, 3 atoms in the primitive cell, 19.19 Å³ per atom, 16.51 g/cm³", "Neighbours: Hf has 10 Au at 2.95 Å and 4 Hf at 3.61 Å. Au has 5 Au (4 at 2.94 and 1 at 2.95 Å) and 5 Hf at 2.95 Å.", "Formation energy: −0.543 eV per atom, from hcp Hf (space group P6_3/mmc) and fcc Au (space group Fm-3m).", "Magnetism: no moments. No lower state came from starting with parallel or opposed spins. The first, coarse run had moments, which died in the relaxation.", "Band gap (RPBE): none, so it is a metal. The density of states at the Fermi level, averaged over about 0.1 eV, is 0.61 per eV per atom."]}, "run_times": {"this_calculation": ["RPBE single point, 8 runs: from 4 s (3 atoms, 200 k-points, spin-polarised) to 15 s (6 atoms, 288 k-points, spin-polarised, light settings) on 4 vCPUs (AMD EPYC), summing to 58 s.", "RPBE relaxation, 3 runs (3 atoms): from 9 s (864 k-points, spin-polarised, 5 steps) to 13 s (3,888 k-points, 4 steps) on 4 vCPUs (AMD EPYC), summing to 33 s.", "RPBE single point with band energies (3 atoms, 864 k-points, bands at 336 k-points): 7 s on 4 vCPUs (AMD EPYC).", "Together these used 6.5 vCPU-minutes."]}}